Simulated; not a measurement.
{"formula": "Sc3RuGa3Ge2", "space_group": "P-62m", "property": "electric field gradients and quadrupole couplings", "method": {"name": "r²SCAN", "program": "dft", "known_error": "In our tests on 74 crystals, 83 quadrupole couplings of various elements lay typically 10% from the measured ones, and within 25% four times in five, though small ones can be far off."}, "notes": ["The gradients are for atoms at rest. Vzz is the tensor's principal value of largest size. A coupling is the size of eQVzz/h, for the isotope's tabulated quadrupole moment Q (Stone, IAEA, INDC(NDS)-0833, 2021)."], "caution": "Some of these results are doubtful; see the notes after them.", "values": {"sites": {"Sc": {"Vzz_1e21_V_per_m2": -1.57, "asymmetry": 1.0, "isotope": "45Sc", "quadrupole_coupling_size_MHz": 8.35, "highest_NQR_line_MHz": 1.6}, "Ru": {"Vzz_1e21_V_per_m2": 2.79, "asymmetry": 0.0, "isotope": "101Ru", "quadrupole_coupling_size_MHz": 31.0, "highest_NQR_line_MHz": 9.31}, "Ga": {"Vzz_1e21_V_per_m2": -10.9, "asymmetry": 0.35, "Vzz_axis": "along c", "isotope": "69Ga", "quadrupole_coupling_size_MHz": 45.1, "highest_NQR_line_MHz": 23.0}, "Ge": {"Vzz_1e21_V_per_m2": -6.92, "asymmetry": 0.0, "isotope": "73Ge", "quadrupole_coupling_size_MHz": 32.8, "highest_NQR_line_MHz": 5.47}}}, "structure": {"cell": {"a": 6.659, "c": 4.068}, "sites": [["Sc", "3f", 0.4155, 0, 0], ["Ru", "1a", 0, 0, 0], ["Ga", "3g", 0.7629, 0, 0.5], ["Ge", "2d", "1/3", "2/3", 0.5]], "relaxed_in": "r²SCAN", "starting_structure": "a calculated one from the Alexandria database"}, "ground_state": {"method": "r²SCAN", "program": "dft", "energy_above_hull_meV_per_atom": 0, "magnetic_order": "none"}, "notes_on_the_results": {"notes": ["By Löwdin's projections, Ga's p orbital along the axis of Vzz holds 0.99 electrons, and the two across it 0.68 each on average. These counts move charge from anions to cations, so they compare only between sites with like neighbours, and to about 0.03 electron. In our tests such counts followed large changes of a gradient, but not always those of about 10%.", "At Sc, Ru and Ge, a coarser mesh of k-points may change the gradient by up to a quarter, or by 0.04 × 10²¹ V/m² where it is small.", "Where the asymmetry is near 1, Vzz's sign and axis say little."]}, "run_times": {"this_property": ["r²SCAN single point with electric field gradients (9 atoms, 2,940 k-points): 23 s on 16 vCPUs (AMD EPYC).", "r²SCAN single point with electric field gradients (9 atoms, 1,600 k-points): 39 s on 4 vCPUs (AMD EPYC).", "r²SCAN single point (9 atoms, 768 k-points): 36 s on 4 vCPUs (AMD EPYC).", "Together these used 11 vCPU-minutes."]}}